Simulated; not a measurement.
{"material": "amorphous Si₂Ta₂O₉ on Ge", "family": "amorphous insulators on silicon, germanium and other cubic channels", "design": {"channel": "Ge", "host": "Si", "guest": "Ta", "share": 0.5, "nitrogen": 0}, "what": "one cell of amorphous Si₂Ta₂O₉", "formula": "Ta16O72Si16", "method": "Quenched from the melt with the learned potential PET-MAD, which also gave the vibrations, and relaxed with its cell in r²SCAN (our DFT code). The gap with vibrations is from one snapshot, so its difference from the gap at rest is noisy. A gap is at Γ. It passes over one filled level for every 20 anions, and up to as many empty ones that are spread over fewer than ten atoms. The optical permittivity is from r²SCAN in VASP.", "check_against_measurements": {"summary": "This method failed its check, against internal photoemission from one group on 12 channels and photoemission from seven groups on silicon. Between channels, a change in the insulator's conduction edge over the channel's valence edge was 0.68 eV off (root mean square), where 0.5 was allowed and predicting no change gives 0.70. A change of insulator was 0.69 eV off for electrons, against 0.64, and 0.87 for holes, against 0.92. Without silica, both were about twice as far off as predicting no change. Against internal photoemission, the conduction edges of insulators other than silica lay 0.5 eV too low on silicon, on average, and 0.5 eV too high on germanium. Barriers for holes were 0.7 eV too high on average, and Al₂O₃'s and HfO₂'s on silicon 0.9 to 2.3 eV too high. Nine of the alloy channels weren't compared, SiGe among them. The channel's gap, which the barrier for electrons subtracts, is unchecked, as are the density, the permittivity and the bonds.", "properties": {}}, "caveats": ["By our own rule, a cell is partly crystallised if its cations' strongest Bragg peak is over half a perfect crystal's. Glassy ones have 0.15 to 0.4 of it, and some lie between.", "The hybrid's gaps of these glasses can miss those of real films by about 2 eV either way. Silica's is 9.9 eV against a measured 8.9 (Afanas'ev and Stesmans, 2000)."], "quench_ps": 13.8, "partly_crystallised": false, "density_g_cm3": 4.81, "optical_permittivity_zz": 3.076, "gap_ev": {"r2scan": 4.114, "hse06": 5.258, "dielectric_dependent_pbe0": 6.761, "dielectric_dependent_pbe0_with_vibrations": 6.472}, "cations": {"Si": {"anions_around": 4.0, "median_bond_angstrom": 1.621}, "Ta": {"anions_around": 5.375, "median_bond_angstrom": 1.926}}, "largest_force_left_ev_angstrom": 0.062, "structure_from_learned_potential": {"lattice_angstrom": [[11.608, 0.0, 0.0], [0.0, 11.608, 0.0], [0.0, 0.0, 11.608]], "sites_fractional": [["O", 0.0131, 0.2151, 0.76], ["O", 0.3329, 0.1428, 0.2677], ["O", 0.5124, 0.7695, 0.298], ["O", 0.3377, 0.1685, 0.675], ["O", 0.6855, 0.6278, 0.2581], ["O", 0.3275, 0.6883, 0.1014], ["O", 0.6862, 0.3888, 0.1228], ["O", 0.6014, 0.5767, 0.781], ["Ta", 0.3624, 0.0702, 0.5461], ["O", 0.3969, 0.6013, 0.8876], ["Ta", 0.2073, 0.23, 0.3272], ["O", 0.9305, 0.7697, 0.9482], ["O", 0.0665, 0.1565, 0.3631], ["Ta", 0.4926, 0.1245, 0.3003], ["Ta", 0.22, 0.787, 0.5477], ["O", 0.1868, 0.2979, 0.9429], ["Si", 0.8414, 0.8493, 0.8677], ["O", 0.3128, 0.5701, 0.2929], ["O", 0.1981, 0.7947, 0.8882], ["O", 0.2594, 0.9474, 0.5569], ["Si", 0.9901, 0.1156, 0.4734], ["Si", 0.9866, 0.9098, 0.6472], ["Ta", 0.0277, 0.6869, 0.0452], ["O", 0.6888, 0.2507, 0.5346], ["O", 0.2148, 0.3864, 0.3752], ["O", 0.8942, 0.6884, 0.3591], ["Si", 0.2663, 0.8108, 0.1356], ["O", 0.0225, 0.03, 0.5811], ["O", 0.2849, 0.4647, 0.082], ["O", 0.5393, 0.7855, 0.7505], ["Si", 0.2101, 0.5262, 0.3753], ["O", 0.9017, 0.4674, 0.3685], ["O", 0.8875, 0.8565, 0.5562], ["O", 0.4395, 0.9728, 0.3952], ["O", 0.8684, 0.3733, 0.6798], ["O", 0.1527, 0.0255, 0.9012], ["Si", 0.4069, 0.8411, 0.3561], ["O", 0.4932, 0.0111, 0.6406], ["O", 0.421, 0.4174, 0.7833], ["Si", 0.3472, 0.5627, 0.1581], ["O", 0.5077, 0.3962, 0.5541], ["O", 0.7695, 0.9971, 0.1935], ["O", 0.4835, 0.5266, 0.164], ["Ta", 0.8937, 0.4606, 0.5404], ["Ta", 0.8114, 0.737, 0.4932], ["Si", 0.9567, 0.578, 0.3001], ["Si", 0.2483, 0.9245, 0.9111], ["O", 0.2913, 0.9126, 0.0447], ["O", 0.543, 0.9334, 0.9558], ["O", 0.2547, 0.1713, 0.4706], ["Ta", 0.2508, 0.6484, 0.8285], ["O", 0.1974, 0.2775, 0.1648], ["Ta", 0.5548, 0.2879, 0.0502], ["Ta", 0.5146, 0.937, 0.7953], ["O", 0.6287, 0.1515, 0.0187], ["O", 0.9777, 0.1705, 0.0037], ["O", 0.6614, 0.1434, 0.3306], ["O", 0.0921, 0.825, 0.6619], ["O", 0.5385, 0.0142, 0.1881], ["O", 0.5581, 0.4268, 0.9496], ["O", 0.7271, 0.472, 0.53], ["O", 0.8059, 0.1473, 0.6966], ["Ta", 0.6598, 0.9769, 0.0685], ["Si", 0.6344, 0.3722, 0.5021], ["O", 0.8916, 0.0492, 0.4012], ["O", 0.6554, 0.0147, 0.7734], ["O", 0.5156, 0.2665, 0.2059], ["O", 0.9462, 0.5976, 0.1581], ["O", 0.0936, 0.5695, 0.3159], ["Si", 0.1816, 0.4783, 0.6114], ["O", 0.1175, 0.599, 0.9545], ["O", 0.3052, 0.8511, 0.2602], ["O", 0.3665, 0.7691, 0.4656], ["O", 0.9468, 0.2327, 0.5373], ["O", 0.756, 0.7531, 0.8089], ["O", 0.3927, 0.2729, 0.0205], ["O", 0.5519, 0.2261, 0.7112], ["Ta", 0.6532, 0.1155, 0.6375], ["O", 0.6867, 0.7072, 0.5979], ["O", 0.4763, 0.1687, 0.4637], ["Si", 0.6437, 0.7643, 0.2559], ["O", 0.2713, 0.3757, 0.613], ["Ta", 0.4185, 0.313, 0.6631], ["O", 0.9159, 0.9173, 0.7692], ["O", 0.6861, 0.0093, 0.5145], ["O", 0.2966, 0.7125, 0.6949], ["O", 0.3516, 0.954, 0.8239], ["O", 0.6142, 0.3977, 0.3639], ["Ta", 0.6212, 0.4809, 0.2308], ["Si", 0.6491, 0.7006, 0.7342], ["Ta", 0.7452, 0.0134, 0.3567], ["Si", 0.5006, 0.5084, 0.8534], ["O", 0.6579, 0.8161, 0.1302], ["Si", 0.2663, 0.3265, 0.0549], ["O", 0.2241, 0.5726, 0.5096], ["O", 0.1222, 0.7763, 0.4341], ["O", 0.719, 0.829, 0.3628], ["O", 0.1259, 0.7814, 0.1298], ["O", 0.0561, 0.4438, 0.5641], ["Si", 0.9056, 0.2392, 0.6747], ["O", 0.8958, 0.617, 0.5723], ["Ta", 0.0844, 0.1758, 0.9011], ["O", 0.171, 0.5349, 0.739], ["O", 0.779, 0.9336, 0.9581]]}, "structure_after_r2scan": {"lattice_angstrom": [[12.334, 0.162, 0.262], [0.162, 10.99, 0.107], [0.262, 0.107, 11.462]], "sites_fractional": [["O", 0.0255, 0.2197, 0.7578], ["O", 0.3327, 0.1766, 0.2789], ["O", 0.5015, 0.7806, 0.3272], ["O", 0.3523, 0.2085, 0.6755], ["O", 0.649, 0.6071, 0.2807], ["O", 0.3312, 0.6947, 0.0981], ["O", 0.653, 0.4048, 0.0839], ["O", 0.6115, 0.5697, 0.8165], ["Ta", 0.3468, 0.084, 0.5696], ["O", 0.3917, 0.5814, 0.8799], ["Ta", 0.1925, 0.2342, 0.3345], ["O", 0.9387, 0.7767, 0.9512], ["O", 0.0634, 0.1425, 0.3628], ["Ta", 0.4773, 0.1288, 0.3085], ["Ta", 0.1976, 0.8129, 0.5573], ["O", 0.2046, 0.3023, 0.9428], ["Si", 0.8383, 0.84, 0.8779], ["O", 0.3003, 0.5878, 0.2969], ["O", 0.1864, 0.7868, 0.9105], ["O", 0.2401, 0.9678, 0.6112], ["Si", 0.9738, 0.1067, 0.4629], ["Si", 0.9557, 0.8835, 0.6352], ["Ta", 0.0514, 0.6957, 0.0307], ["O", 0.7325, 0.2624, 0.5341], ["O", 0.1876, 0.4034, 0.3637], ["O", 0.8726, 0.6638, 0.335], ["Si", 0.2619, 0.8153, 0.1451], ["O", 0.9894, 0.0123, 0.5717], ["O", 0.2808, 0.4624, 0.097], ["O", 0.5618, 0.7855, 0.7522], ["Si", 0.1937, 0.551, 0.3721], ["O", 0.9548, 0.4433, 0.3558], ["O", 0.8711, 0.8272, 0.5424], ["O", 0.4128, 0.9894, 0.4087], ["O", 0.8838, 0.3854, 0.6794], ["O", 0.1614, 0.0296, 0.8864], ["Si", 0.3899, 0.8478, 0.3707], ["O", 0.4648, 0.9946, 0.6445], ["O", 0.4603, 0.4603, 0.7033], ["Si", 0.3467, 0.5636, 0.1641], ["O", 0.5623, 0.4124, 0.4857], ["O", 0.7399, 0.9977, 0.2073], ["O", 0.4705, 0.5191, 0.1748], ["Ta", 0.9404, 0.4401, 0.5284], ["Ta", 0.8077, 0.687, 0.4904], ["Si", 0.9697, 0.5742, 0.2852], ["Si", 0.2446, 0.92, 0.9194], ["O", 0.2744, 0.929, 0.0551], ["O", 0.5405, 0.9236, 0.9621], ["O", 0.2368, 0.1732, 0.4793], ["Ta", 0.2506, 0.6303, 0.832], ["O", 0.1815, 0.2631, 0.1655], ["Ta", 0.537, 0.2833, 0.0443], ["Ta", 0.5064, 0.9363, 0.7946], ["O", 0.6196, 0.1466, 0.0173], ["O", 0.9996, 0.1801, 0.0083], ["O", 0.6252, 0.1154, 0.3668], ["O", 0.0605, 0.7985, 0.6577], ["O", 0.5205, 0.0266, 0.188], ["O", 0.5207, 0.3819, 0.9094], ["O", 0.775, 0.4929, 0.4937], ["O", 0.8196, 0.1579, 0.7252], ["Ta", 0.6433, 0.965, 0.0701], ["Si", 0.6921, 0.3822, 0.4661], ["O", 0.8708, 0.0678, 0.3912], ["O", 0.6265, 0.0405, 0.7818], ["O", 0.5252, 0.2875, 0.2225], ["O", 0.9769, 0.5924, 0.142], ["O", 0.0878, 0.6158, 0.3221], ["Si", 0.2028, 0.4754, 0.5998], ["O", 0.1213, 0.5801, 0.9413], ["O", 0.3063, 0.8569, 0.2658], ["O", 0.3415, 0.7789, 0.483], ["O", 0.9502, 0.2327, 0.5399], ["O", 0.7603, 0.7335, 0.8354], ["O", 0.3847, 0.2545, 0.0517], ["O", 0.564, 0.2438, 0.6729], ["Ta", 0.6851, 0.1346, 0.6519], ["O", 0.7069, 0.6759, 0.6219], ["O", 0.4487, 0.2028, 0.4726], ["Si", 0.6232, 0.7524, 0.2794], ["O", 0.3118, 0.4069, 0.5537], ["Ta", 0.4518, 0.3323, 0.5939], ["O", 0.8898, 0.9055, 0.7602], ["O", 0.7026, 0.0087, 0.5475], ["O", 0.275, 0.7218, 0.7052], ["O", 0.3547, 0.9272, 0.8412], ["O", 0.7077, 0.3676, 0.3248], ["Ta", 0.6065, 0.4485, 0.2298], ["Si", 0.6639, 0.6894, 0.7566], ["Ta", 0.7358, 0.0004, 0.3699], ["Si", 0.4974, 0.5006, 0.8279], ["O", 0.6388, 0.8075, 0.1492], ["Si", 0.2628, 0.3191, 0.0662], ["O", 0.1972, 0.5969, 0.5094], ["O", 0.1299, 0.8516, 0.4309], ["O", 0.7041, 0.8146, 0.3774], ["O", 0.1334, 0.7768, 0.1401], ["O", 0.086, 0.417, 0.5733], ["Si", 0.9185, 0.2423, 0.6852], ["O", 0.9355, 0.6064, 0.5517], ["Ta", 0.0987, 0.1882, 0.899], ["O", 0.2024, 0.5025, 0.7373], ["O", 0.7681, 0.9283, 0.9655]]}, "run_times": ["r²SCAN and HSE06 on the channel's crystal in our DFT code (8 atoms): 44 s on 16 vCPUs (Intel Xeon).", "melt, quench and vibrations of the glass with PET-MAD, 6 runs (104 atoms): 1,718 to 2,191 s each on 4 vCPUs (AMD EPYC).", "r²SCAN relaxation of the glass in our DFT code, 6 runs (104 atoms): 182 to 539 s each on 16 vCPUs (AMD EPYC, Intel Xeon).", "levels of the glass in our DFT code, once with HSE06 and twice with dielectric-dependent PBE0, 6 runs (104 atoms): 229 to 577 s each on 16 vCPUs (AMD EPYC, Intel Xeon).", "melt and quench of the insulator on the channel with PET-MAD, 10 runs (234 atoms): 741 to 1,506 s each on 16 vCPUs (AMD EPYC, Intel Xeon).", "r²SCAN relaxation of the stack in our DFT code, 10 runs (234 atoms): 200 to 891 s each on 16 vCPUs (AMD EPYC, Intel Xeon)."]}